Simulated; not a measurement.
{"formula": "Cu2Mg0.5Mn0.5SiSe4", "space_group": "Pmn2_1", "property": "random alloy", "of": {"alloy": "Cu2Mg1-xMnxSiSe4", "x": 0.5}, "method": {"name": "r²SCAN on a special quasirandom cell of 128 atoms, at 0 K and without the entropy of mixing; the gap is HSE06's without spin–orbit coupling, from that cell's highest filled level to its lowest empty one", "program": "The DFT code, and icet 4.0 for the arrangement", "known_error": "We have no test on such alloys, and in our tests on seven alloys with a gap and no moments, whose interaction parameters were between 0 and 0.25 eV, those lay 0.03 eV from measured or fitted values on average, usually above."}, "notes": ["In our tests two codes' mixing energies differed by up to 1.3 meV per atom, which here would be 0.04 eV in the interaction parameter.", "Without a U, r²SCAN's gap in a compound with moments on an open d shell can be several times too narrow, or missing.", "r²SCAN can choose the wrong magnetic order for an end member, or give one to a crystal that really has none.", "The distances are means over each shared site's 4 nearest atoms."], "structure": {"cell": {"a": 7.929, "b": 6.768, "c": 6.505}, "sites": [["Cu", "4b", 0.2477, 0.1768, 0], [{"Mg": 0.5, "Mn": 0.5}, "2a", 0, 0.3457, 0.4893], ["Si", "2a", 0, 0.6754, 0.9909], ["Se", "2a", 0, 0.3522, 0.8842], ["Se", "2a", 0, 0.694, 0.3443], ["Se", "4b", 0.2329, 0.84, 0.8683]], "relaxed_in": "r²SCAN", "starting_structure": "one between the relaxed Cu2MgSiSe4 and Cu2MnSiSe4, both begun in the structure of Cu2MgSiSe4, which is a measured one from the Crystallography Open Database"}, "values": {"band_gap_eV": null, "mixing_energy_meV_per_atom": 0.2, "interaction_parameter_eV_per_shared_site": 0.006, "formation_energy_eV_per_atom": -0.576, "net_spin_moment_μB_per_atom": 0.0, "mean_sizes_of_spin_moments_in_atomic_spheres_μB": {"Mn": 4.27}, "density_g_per_cm3": 4.86, "volume_Å3_per_atom": 21.82, "volume_above_vegards_law_percent": 0.0, "mean_nearest_neighbour_distances_Å": {"Mg–Se": 2.59, "Mn–Se": 2.55}}, "ground_state": {"method": "r²SCAN", "program": "dft", "energy_above_hull_meV_per_atom": 9}, "notes_on_the_results": {"notes": ["Its gap in HSE06 has no value. The magnetic cell is over our size limit for HSE06, of about 1370 valence electrons.", "Among measured and predicted phases the hull is of Cu3SiSe4 (I-42m), Mg2SiSe4 (Pnma), MnSe (F-43m), Cu4Si (P2_13) and SiSe2 (P2_1/c), and lies 9 meV per atom below the end members in this structure, from which the mixing energy is taken.", "The cell's spins were started in the antiferromagnetic order that was found for Cu2MnSiSe4. No other start was tried, so a lower state may exist, and a real alloy's spins may be disordered. The mixing energy is taken from each end member's own lowest state, which for Cu2MgSiSe4 has no moments.", "The structure is the supercell's average, in Cu2MgSiSe4's symmetry, and the atoms lie up to 0.03 Å from its sites. A learned potential took the relaxation's first steps, and DFT finished it.", "The formation energy is relative to fcc Cu, hcp Mg, antiferromagnetic δ-Mn (lower in r²SCAN than its usual form), diamond Si and trigonal Se.", "The MnSe on the hull lies 40 meV per atom below its usual form, which is in space group Fm-3m (COD 1541251).", "The SiSe₂ on the hull lies 9 meV per atom below a measured form, which is in space group Ibam (COD 2107125)."]}, "run_times": {"this_property": ["r²SCAN single point, 2 runs (16 atoms): 31 s (120 k-points) and 72 s (36 k-points, spin-polarised) on 4 vCPUs.", "r²SCAN relaxation (16 atoms, 36 k-points, 5 steps): 42 s on 4 vCPUs (Intel Xeon 6975P-C).", "r²SCAN single point with band energies (16 atoms, 36 k-points, bands at 66 k-points): 22 s on 16 vCPUs (AMD EPYC).", "r²SCAN single point with band energies (16 atoms, 36 k-points, bands at 4 k-points): 26 s on 4 vCPUs (Intel Xeon 6975P-C).", "The learned potential PET-OMat, first guess at the structure, which DFT may not use (16 atoms): 10 s on 4 vCPUs (Intel Xeon).", "r²SCAN single point, 8 runs (spin-polarised): from 21 s (16 atoms, 3×3×3 k-mesh, light settings) to 46 s (32 atoms, 12 k-points, light settings) on 4 vCPUs, summing to 3.8 min.", "r²SCAN single point, 8 runs (spin-polarised): from 18 s (32 atoms, 12 k-points, light settings) to 7.5 min (128 atoms, 18 k-points) on 16 vCPUs (AMD EPYC), summing to 10 min.", "r²SCAN relaxation, 2 runs (spin-polarised): 31 s (16 atoms, 54 k-points, 5 steps) and 4.9 min (128 atoms, 6 k-points, 4 steps) on 16 vCPUs (AMD EPYC).", "r²SCAN single point with band energies, 5 runs (spin-polarised): from 47 s (32 atoms, 54 k-points, bands at 5 k-points) to 32 min (128 atoms, 18 k-points, bands at 39 k-points) on 16 vCPUs (AMD EPYC), summing to 76 min.", "The learned potential PET-OMat, relaxations of the shaken end members, with the choice of their supercell (128 atoms): 31 s on 4 vCPUs (Intel Xeon).", "icet and the learned potential PET-OMat, search for a special quasirandom structure, and its relaxation to start DFT from (128 atoms): 23 s on 4 vCPUs (AMD EPYC).", "Together these used 25 vCPU-hours.", "Its runs, timed or not, include those on its pure end members."]}}